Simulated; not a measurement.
{"formula": "ZnMnBr4", "space_group": "R-3m", "property": "relaxed structure and formation energy", "method": {"name": "r²SCAN+U+rVV10 (U = 1.7 eV on Mn)", "program": "dft", "known_error": "On oxides and halides with a U in our tests, it missed measured formation enthalpies by 0.03 eV per atom and volumes by 2% on average. Its competing phases and elements may have used any of our builds. Put on one zero, their energies agreed within 0.13 meV per atom in nine of ten, but about one magnetic run in fifty ended in another state."}, "notes": ["A learned potential took the relaxation's first steps, and DFT finished it. No distortion of lower symmetry was looked for, except any that an order of spins or orbitals brings, so the crystal may be unstable against one.", "The hull is built from a list of measured and predicted phases of these elements, in the same method. Most of those were relaxed by a learned potential and then loosely by DFT, which in a few left the potential's cell as it was.", "The energies of the metals with a U, and of O₂, F₂ and Cl₂, each have a shift that is fitted to measured formation enthalpies.", "A label such as Br1 counts that element's sites, in the structure's order.", "Through its 6 Br, Zn shares edges with 6 Zn. Through its 6 Br, Mn shares edges with 6 Mn.", "The formation energy is relative to hcp Zn, Mn's fitted energy and solid Br₂.", "Our list of phases has no other structure of this formula, so none was compared.", "Its gap is called direct or indirect in the zone of the magnetic cell, which is 4 times as large as the crystal's primitive cell and folds its bands.", "In our tests on five chlorides and bromides, the gap in r²SCAN with a U was up to 1.5 eV too narrow.", "r²SCAN+U+rVV10 can choose the wrong magnetic order, or give one to a crystal that really has none."], "caution": "Some of these results are doubtful; see the notes after them.", "values": {"formation_energy_eV_per_atom": -1.111, "energy_above_hull_meV_per_atom": 25, "band_gap_eV": 3.51, "gap_is_direct": true, "least_direct_gap_eV": 3.51, "density_g_per_cm3": 4.71, "volume_Å3_per_atom": 25.85, "magnetic_order": "antiferromagnetic", "kind_of_order_is_decided_in_this_method": true, "net_moment_μB_per_formula_unit": 0.0, "dimensions_of_bonding": 2, "is_polar": false, "nearest_neighbours_Å": {"Zn–Br": 2.63, "Mn–Br": 2.68}, "neighbours": {"Zn": "6 Br at 2.63 Å [ZnBr₆ octahedron]", "Mn": "6 Br at 2.68 Å [MnBr₆ octahedron]", "Br1": "3 Mn at 2.68 Å", "Br2": "3 Zn at 2.63 Å"}, "shortest_distances_of_other_pairs_Å": {"Zn–Zn": 3.79, "Mn–Mn": 3.79}, "lowest_mixture_of_other_formulas": [{"formula": "MnBr2", "space_group": "P-3m1", "share_of_atoms": 0.5, "formation_energy_eV_per_atom": -1.259, "structure_is_from": "the Materials Project"}, {"formula": "ZnBr2", "space_group": "I4_1/acd", "share_of_atoms": 0.5, "formation_energy_eV_per_atom": -1.011, "structure_is_from": "the Materials Project"}], "energy_above_that_mixture_meV_per_atom": 25}, "structure": {"cell": {"a": 3.787, "c": 37.467}, "sites": [["Zn", "3a", 0, 0, 0], ["Mn", "3b", 0, 0, 0.5], ["Br", "6c", 0, 0, 0.208], ["Br", "6c", 0, 0, 0.3721]], "relaxed_in": "r²SCAN+U+rVV10 (U = 1.7 eV on Mn)", "before_relaxation": {"source": "a calculated one, made by putting other elements into a structure from the Materials Project or the Crystallography Open Database and relaxing it with the learned potential PET-OMat", "space_group": "R-3m", "cell": {"a": 3.845, "c": 41.952}, "sites": [["Zn", "3a", 0, 0, 0], ["Mn", "3b", 0, 0, 0.5], ["Br", "6c", 0, 0, 0.2031], ["Br", "6c", 0, 0, 0.3683]]}}, "notes_on_the_results": {"notes": ["The strongest bonds, judged by their lengths, form layers, and the shortest contact between those is Br–Br at 3.91 Å.", "In its magnetic order, a distortion shifts atoms by up to 0.01 Å, which is averaged out in the structure that is given.", "Occupations of the d shells' natural orbitals, out of 1 for each spin, with U = 1.7 eV on Mn: Mn, majority 1.00 × 5 and minority 0.11, 0.10, 0.02 × 3."]}, "run_times": {"relaxation_and_ground_state": ["r²SCAN+U+rVV10 single point, 10 runs (spin-polarised): from 6 s (6 atoms, 49 k-points, light settings) to 15 s (12 atoms, 64 k-points, light settings) on 4 vCPUs (Intel Xeon), summing to 99 s.", "r²SCAN+U+rVV10 single point, 3 runs (spin-polarised, light settings): from 7 s (12 atoms, 64 k-points) to 12 s (24 atoms, 32 k-points) on 16 vCPUs, summing to 28 s.", "r²SCAN+U+rVV10 relaxation, 2 runs (6 atoms, spin-polarised): 11 s (100 k-points, 2 steps) and 21 s (64 k-points, 8 steps) on 4 vCPUs (Intel Xeon).", "r²SCAN+U+rVV10 relaxation, 4 runs (spin-polarised): from 9 s (6 atoms, 256 k-points, 2 steps) to 86 s (24 atoms, 128 k-points, 4 steps) on 16 vCPUs (Intel Xeon), summing to 2.1 min.", "r²SCAN+U+rVV10 single point with band energies, 2 runs (24 atoms, 128 k-points, spin-polarised): 26 s (bands at 33 k-points) and 47 s (bands at 22 k-points) on 16 vCPUs.", "Together these used 69 vCPU-minutes."]}}